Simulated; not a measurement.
{"formula": "SnS2", "space_group": "P-3m1", "property": "relaxed structure and ground state", "method": {"name": "revPBE", "program": "dft", "in_general": "The crystal is relaxed with density functional theory in a plane-wave PAW code, using revPBE, a GGA functional, with spin. DFT starts from a learned potential's guess (PET-MAD or PET-OMat) where that lies near the starting structure, and from the starting structure too where the guess goes far. A few collinear magnetic orders are tried wherever a moment survives, and the relaxation keeps the starting symmetry unless such an order lowers it. All this is at 0 K, for perfectly ordered crystals, without zero-point energy, spin–orbit coupling, a Hubbard U or long-range dispersion forces."}, "caution": "Some of these results are doubtful; see the notes after them.", "values": {"volume_Å3_per_atom": 34.48, "density_g_per_cm3": 2.94, "formation_energy_eV_per_atom": -0.343, "band_gap_eV": 1.61, "least_direct_gap_eV": 1.83, "magnetic_order": "none"}, "structure": {"cell": {"a": 3.729, "c": 8.588}, "sites": [["Sn", "1a", 0, 0, 0], ["S", "2d", "1/3", "2/3", 0.1723]], "relaxed_in": "revPBE", "starting_structure": "a measured one from the Crystallography Open Database", "before_relaxation": {"space_group": "P-3m1", "cell": {"a": 3.646, "c": 5.893}, "sites": [["Sn", "1a", 0, 0, 0], ["S", "2d", "1/3", "2/3", 0.2473]]}}, "measured": ["Measured at 294 K: a = 3.646 Å and c = 5.893 Å (Dalton transactions, 2016; COD 7038079). The relaxed volume is 52.4% larger. In the measured cell, the relaxed fractional coordinates put every atom within 0.45 Å of its measured place."], "notes_on_the_results": {"notes": ["Relaxed SnS₂: space group P-3m1, 3 atoms in the primitive cell, 34.48 Å³ per atom, 2.94 g/cm³", "Neighbours: Sn has 6 S at 2.61 Å [SnS₆ octahedron]. S has 3 Sn at 2.61 Å. The shortest Sn–Sn distance is 3.73 Å.", "The strongest bonds, judged by their lengths, form layers, and the shortest contact between those is S–S at 6.03 Å.", "DFT ends in this structure from a learned potential's guess, which lay near the starting structure.", "Formation energy: −0.343 eV per atom, from grey Sn (space group Fd-3m) and orthorhombic S₈ (space group Fddd).", "Magnetism: no moments survive from a start with parallel spins.", "Band gap (revPBE): 1.61 eV, indirect, from a point near k = (0.15, 0, 0.07) to L. The least direct gap is 1.83 eV, at L. Here k is in the reciprocal axes of the conventional cell."], "on_the_method": {"caveats": ["Its layers, chains or molecules are all but unbound in this functional, so its volume probably depends on where the relaxation stopped."]}}, "run_times": {"this_calculation": ["The learned potential PET-MAD, first guess at the structure, which DFT may not use (3 atoms): 9 s on 4 vCPUs (Intel Xeon).", "revPBE single point (3 atoms, 144 k-points, spin-polarised): 2 s on 4 vCPUs (Intel Xeon).", "revPBE relaxation, 3 runs (3 atoms): from 2 s (108 k-points, 2 steps) to 15 s (144 k-points, 26 steps) on 4 vCPUs (Intel Xeon), summing to 23 s.", "revPBE single point with band energies, 3 runs (3 atoms, 108 k-points): from 1 s (bands at 15 k-points) to 2 s (bands at 38 k-points) on 4 vCPUs (Intel Xeon), summing to 5 s.", "Together these used 2.6 vCPU-minutes."]}}